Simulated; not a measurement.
{"formula": "ScMn2Pd5", "space_group": "I4/mmm", "property": "Bader charges", "method": {"name": "r²SCAN, with Bader's analysis of the density", "program": "our DFT code", "known_error": "In our tests on over 100 crystals, our DFT code's and VASP's mean charges of an element differed by 0.01 e in the median, and by about 0.3 e at most, in perchlorates, where our DFT code's match a calculation with all the electrons."}, "notes": ["Sites are numbered by element in the order of the structure's list, and are given only where an element's atoms differ by 0.05 e or more.", "A Bader charge is not an oxidation state: in a salt it's usually smaller, and in an alloy it also counts how the atoms share the space.", "Our own script averages the atoms' charges, and gives any maximum of the density on a bond between two like atoms of a non-metal or metalloid to those atoms.", "Electrons between the atoms, as in an electride, count as an atom's unless the density has a maximum there.", "The remaining notes are on the crystal's structure and ground state.", "r²SCAN can give a metal moments that are too large, or that the real one lacks, and can choose the wrong order."], "values": {"mean_charges_e": {"Sc": 1.67, "Mn": 0.8, "Pd": -0.65}, "charges_of_unlike_sites_e": {"Pd1": -0.57, "Pd2": -0.67}, "mean_basin_volumes_Å3": {"Sc": 10.1, "Mn": 11.2, "Pd": 17.9}}, "structure": {"cell": {"a": 4.027, "c": 15.065}, "sites": [["Sc", "2a", 0, 0, 0], ["Mn", "4e", 0, 0, 0.2511], ["Pd", "2b", 0, 0, 0.5], ["Pd", "8g", 0, 0.5, 0.1318]], "relaxed_in": "r²SCAN", "starting_structure": "a calculated one from the Alexandria database"}, "ground_state": {"method": "r²SCAN", "program": "our DFT code", "energy_above_hull_meV_per_atom": 23, "magnetic_order": "antiferromagnetic"}, "run_times": {"this_property": ["Our DFT code, r²SCAN single point with Bader charges (16 atoms, 392 k-points, spin-polarised): 61 s on 16 vCPUs (AMD EPYC)."]}}